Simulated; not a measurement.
{"series": "Binding of L, with a charge of −1, to give Cu(II) with 1 × L, at a net charge of +1", "what_changes": "the ligand L", "about": "These values are gathered from the members' own records, and the series may have further members that aren't given here. A pair of members is compared in the methods that have both. The methods disagree on it if two put it in opposite orders, each by more than any stated margin, and it's otherwise too close to tell if one is within that margin. Signs are counted likewise. A percentage is null where the mean size is within the margin. Agreement between methods doesn't show that they're right.", "quantities": [{"quantity": "log₁₀ K of binding, with 12 outer waters", "methods_and_checks": ["Single points in def2-TZVPD and SMD water, with any CCSD(T) in a local approximation (DLPNO) and near its basis limit, on B3LYP-D4's structures and vibrations of the lowest forms that a learned potential proposed, at 25 °C. Any CCSD(T) has ωB97M-V's outer waters. All methods share their arrangements, which scatter by about 6 kJ/mol a solute, so small differences between members may be chance. Against 553 binding constants that were measured, or follow from measured constants, ωB97M-V's values with 12 outer waters were 2.5 powers of ten off on average (50% of their mean size), with a mean error of +1.8. The other methods' average misses were: PBE0-D3(BJ) 3.3, r²SCAN-D4 2.9, CCSD(T) 2.5 (on 131). Between like-charged cases that differ only in the ion or the ligand, the 2741 changes were off by 67% of their measured mean size, and 92% of the 1754 of a power of ten or more had the right sign. Within one oxidation state, the 2708 changes were off by 67% of their measured mean size, and 92% of the 1736 of a power of ten or more had the right sign. The check of ωB97M-V, whose marks were 2 powers of ten, 50% and 85%, was missed."], "members": [{"member": "1,2,3-triazole, as C₂H₂N₃⁻", "note": "[Cu(H₂O)₆]²⁺ + C₂H₂N₃⁻ ⇌ [Cu(C₂H₂N₃)(H₂O)₄]⁺ + 2 H₂O.", "ωB97M-V": 7.9, "PBE0-D3(BJ)": 9.6, "r²SCAN-D4": 8.8}, {"member": "1,2,4-triazole, as C₂H₂N₃⁻", "note": "[Cu(H₂O)₆]²⁺ + C₂H₂N₃⁻ ⇌ [Cu(C₂H₂N₃)(H₂O)₅]⁺ + H₂O.", "ωB97M-V": 8.3, "PBE0-D3(BJ)": 9.2, "r²SCAN-D4": 9.0}, {"member": "3-amino-1,2,4-triazole, as C₂H₃N₄⁻", "note": "[Cu(H₂O)₆]²⁺ + C₂H₃N₄⁻ ⇌ [Cu(C₂H₄N₄)(OH)(H₂O)₃]⁺ + 2 H₂O.", "ωB97M-V": 9.0, "PBE0-D3(BJ)": 10.8, "r²SCAN-D4": 11.0}, {"member": "5-aminotetrazolate, as CH₂N₅⁻", "note": "[Cu(H₂O)₆]²⁺ + CH₂N₅⁻ ⇌ [Cu(CH₂N₅)(H₂O)₅]⁺ + H₂O. Its record lists a doubt.", "ωB97M-V": 5.7, "PBE0-D3(BJ)": 5.1, "r²SCAN-D4": 6.0}, {"member": "8-hydroxyquinolinate, as C₉H₆NO⁻", "note": "[Cu(H₂O)₆]²⁺ + C₉H₆NO⁻ ⇌ [Cu(C₉H₆NO)(H₂O)₃]⁺ + 3 H₂O.", "ωB97M-V": 14.3, "PBE0-D3(BJ)": 15.7, "r²SCAN-D4": 14.5}, {"member": "L-alaninate, as C₃H₆NO₂⁻", "note": "[Cu(H₂O)₆]²⁺ + C₃H₆NO₂⁻ ⇌ [Cu(C₃H₆NO₂)(H₂O)₃]⁺ + 3 H₂O.", "ωB97M-V": 11.5, "PBE0-D3(BJ)": 12.7, "r²SCAN-D4": 11.7}, {"member": "L-histidinate, as C₆H₈N₃O₂⁻", "note": "[Cu(H₂O)₆]²⁺ + C₆H₈N₃O₂⁻ ⇌ [Cu(C₆H₈N₃O₂)(H₂O)₄]⁺ + 2 H₂O.", "ωB97M-V": 15.4, "PBE0-D3(BJ)": 16.9, "r²SCAN-D4": 16.3}, {"member": "L-lactate, as C₃H₅O₃⁻", "note": "[Cu(H₂O)₆]²⁺ + C₃H₅O₃⁻ ⇌ [Cu(C₃H₅O₃)(H₂O)₄]⁺ + 2 H₂O.", "ωB97M-V": 4.1, "PBE0-D3(BJ)": 5.3, "r²SCAN-D4": 4.9}, {"member": "L-methioninate, as C₅H₁₀NO₂S⁻", "note": "[Cu(H₂O)₆]²⁺ + C₅H₁₀NO₂S⁻ ⇌ [Cu(C₅H₁₀NO₂S)(H₂O)₃]⁺ + 3 H₂O.", "ωB97M-V": 12.3, "PBE0-D3(BJ)": 14.0, "r²SCAN-D4": 12.4}, {"member": "L-prolinate, as C₅H₈NO₂⁻", "note": "[Cu(H₂O)₆]²⁺ + C₅H₈NO₂⁻ ⇌ [Cu(C₅H₈NO₂)(H₂O)₃]⁺ + 3 H₂O.", "ωB97M-V": 13.8, "PBE0-D3(BJ)": 15.0, "r²SCAN-D4": 14.5}, {"member": "L-serinate, as C₃H₆NO₃⁻", "note": "[Cu(H₂O)₆]²⁺ + C₃H₆NO₃⁻ ⇌ [Cu(C₃H₆NO₃)(H₂O)₄]⁺ + 2 H₂O.", "ωB97M-V": 10.7, "PBE0-D3(BJ)": 11.9, "r²SCAN-D4": 11.2}, {"member": "acetate, as C₂H₃O₂⁻", "note": "[Cu(H₂O)₆]²⁺ + C₂H₃O₂⁻ ⇌ [Cu(C₂H₃O₂)(H₂O)₅]⁺ + H₂O.", "ωB97M-V": 2.7, "PBE0-D3(BJ)": 3.8, "r²SCAN-D4": 3.4}, {"member": "acetohydroxamate, as C₂H₄NO₂⁻", "note": "[Cu(H₂O)₆]²⁺ + C₂H₄NO₂⁻ ⇌ [Cu(C₂H₄NO₂)(H₂O)₃]⁺ + 3 H₂O.", "ωB97M-V": 10.3, "PBE0-D3(BJ)": 11.9, "r²SCAN-D4": 10.8}, {"member": "acetylacetonate, as C₅H₇O₂⁻", "note": "[Cu(H₂O)₆]²⁺ + C₅H₇O₂⁻ ⇌ [Cu(C₅H₇O₂)(H₂O)₄]⁺ + 2 H₂O.", "ωB97M-V": 11.8, "PBE0-D3(BJ)": 12.9, "r²SCAN-D4": 13.4}, {"member": "benzimidazole, as C₇H₅N₂⁻", "note": "[Cu(H₂O)₆]²⁺ + C₇H₅N₂⁻ ⇌ [Cu(C₇H₆N₂)(OH)(H₂O)₃]⁺ + 2 H₂O.", "ωB97M-V": 12.1, "PBE0-D3(BJ)": 11.9, "r²SCAN-D4": 12.4}, {"member": "benzoate, as C₇H₅O₂⁻", "note": "[Cu(H₂O)₆]²⁺ + C₇H₅O₂⁻ ⇌ [Cu(C₇H₅O₂)(H₂O)₅]⁺ + H₂O.", "ωB97M-V": 6.4, "PBE0-D3(BJ)": 6.9, "r²SCAN-D4": 6.9}, {"member": "benzotriazole, as C₆H₄N₃⁻", "note": "[Cu(H₂O)₆]²⁺ + C₆H₄N₃⁻ ⇌ [Cu(C₆H₄N₃)(H₂O)₄]⁺ + 2 H₂O.", "ωB97M-V": 6.2, "PBE0-D3(BJ)": 8.6, "r²SCAN-D4": 7.6}, {"member": "bicinate, as C₆H₁₂NO₄⁻", "note": "[Cu(H₂O)₆]²⁺ + C₆H₁₂NO₄⁻ ⇌ [Cu(C₆H₁₂NO₄)(H₂O)₂]⁺ + 4 H₂O.", "ωB97M-V": 14.3, "PBE0-D3(BJ)": 16.5, "r²SCAN-D4": 16.3}, {"member": "bromide, as Br⁻", "note": "[Cu(H₂O)₆]²⁺ + Br⁻ ⇌ [CuBr(H₂O)₄]⁺ + 2 H₂O.", "ωB97M-V": 1.2, "PBE0-D3(BJ)": 3.6, "r²SCAN-D4": 3.0}, {"member": "cyanide, as CN⁻", "note": "[Cu(H₂O)₆]²⁺ + CN⁻ ⇌ [Cu(CN)(H₂O)₄]⁺ + 2 H₂O.", "ωB97M-V": 11.0, "PBE0-D3(BJ)": 13.2, "r²SCAN-D4": 13.4}, {"member": "fluoride, as F⁻", "note": "[Cu(H₂O)₆]²⁺ + F⁻ ⇌ [CuF(H₂O)₅]⁺ + H₂O.", "ωB97M-V": 2.8, "PBE0-D3(BJ)": 2.6, "r²SCAN-D4": 2.8}, {"member": "formate, as CHO₂⁻", "note": "[Cu(H₂O)₆]²⁺ + CHO₂⁻ ⇌ [Cu(CHO₂)(H₂O)₅]⁺ + H₂O.", "ωB97M-V": 2.8, "PBE0-D3(BJ)": 3.5, "r²SCAN-D4": 3.6}, {"member": "glycinate, as C₂H₄NO₂⁻", "note": "[Cu(H₂O)₆]²⁺ + C₂H₄NO₂⁻ ⇌ [Cu(C₂H₄NO₂)(H₂O)₄]⁺ + 2 H₂O.", "ωB97M-V": 11.1, "PBE0-D3(BJ)": 11.9, "r²SCAN-D4": 11.5}, {"member": "glycolate, as C₂H₃O₃⁻", "note": "[Cu(H₂O)₆]²⁺ + C₂H₃O₃⁻ ⇌ [Cu(C₂H₃O₃)(H₂O)₄]⁺ + 2 H₂O.", "ωB97M-V": 7.7, "PBE0-D3(BJ)": 8.3, "r²SCAN-D4": 8.4}, {"member": "hexafluoroacetylacetonate, as C₅HF₆O₂⁻", "note": "[Cu(H₂O)₆]²⁺ + C₅HF₆O₂⁻ ⇌ [Cu(C₅HF₆O₂)(H₂O)₄]⁺ + 2 H₂O.", "ωB97M-V": 5.8, "PBE0-D3(BJ)": 7.7, "r²SCAN-D4": 7.2}, {"member": "hypophosphite, as H₂PO₂⁻", "note": "[Cu(H₂O)₆]²⁺ + H₂PO₂⁻ ⇌ [Cu(H₂PO₂)(H₂O)₅]⁺ + H₂O.", "ωB97M-V": 3.0, "PBE0-D3(BJ)": 3.4, "r²SCAN-D4": 3.2}, {"member": "imidazole, as C₃H₃N₂⁻", "note": "[Cu(H₂O)₆]²⁺ + C₃H₃N₂⁻ ⇌ [Cu(C₃H₄N₂)(OH)(H₂O)₃]⁺ + 2 H₂O.", "ωB97M-V": 14.9, "PBE0-D3(BJ)": 16.1, "r²SCAN-D4": 16.7}, {"member": "iodide, as I⁻", "note": "[Cu(H₂O)₆]²⁺ + I⁻ ⇌ [CuI(H₂O)₄]⁺ + 2 H₂O.", "ωB97M-V": 1.2, "PBE0-D3(BJ)": 3.2, "r²SCAN-D4": 3.0}, {"member": "maltolate, as C₆H₅O₃⁻", "note": "[Cu(H₂O)₆]²⁺ + C₆H₅O₃⁻ ⇌ [Cu(C₆H₅O₃)(H₂O)₄]⁺ + 2 H₂O.", "ωB97M-V": 11.5, "PBE0-D3(BJ)": 11.7, "r²SCAN-D4": 10.7}, {"member": "methanesulfonate, as CH₃O₃S⁻", "note": "[Cu(H₂O)₆]²⁺ + CH₃O₃S⁻ ⇌ [Cu(CH₃O₃S)(H₂O)₅]⁺ + H₂O.", "ωB97M-V": 2.8, "PBE0-D3(BJ)": 3.4, "r²SCAN-D4": 2.9}, {"member": "methanethiolate, as CH₃S⁻", "note": "[Cu(H₂O)₆]²⁺ + CH₃S⁻ ⇌ [Cu(CH₃S)(H₂O)₄]⁺ + 2 H₂O. Its record lists a doubt.", "ωB97M-V": 10.1, "PBE0-D3(BJ)": 11.9, "r²SCAN-D4": 12.3}, {"member": "nitrate, as NO₃⁻", "note": "[Cu(H₂O)₆]²⁺ + NO₃⁻ ⇌ [Cu(NO₃)(H₂O)₅]⁺ + H₂O.", "ωB97M-V": 0.7, "PBE0-D3(BJ)": 1.8, "r²SCAN-D4": 1.8}, {"member": "nitrite, as NO₂⁻", "note": "[Cu(H₂O)₆]²⁺ + NO₂⁻ ⇌ [Cu(NO₂)(H₂O)₅]⁺ + H₂O.", "ωB97M-V": 3.9, "PBE0-D3(BJ)": 6.2, "r²SCAN-D4": 7.3}, {"member": "peroxide, as HO₂⁻", "note": "[Cu(H₂O)₆]²⁺ + HO₂⁻ ⇌ [Cu(HO₂)(H₂O)₄]⁺ + 2 H₂O.", "ωB97M-V": 7.2, "PBE0-D3(BJ)": 9.1, "r²SCAN-D4": 9.4}, {"member": "phenolate, as C₆H₅O⁻", "note": "[Cu(H₂O)₆]²⁺ + C₆H₅O⁻ ⇌ [Cu(C₆H₅O)(H₂O)₅]⁺ + H₂O.", "ωB97M-V": 5.4, "PBE0-D3(BJ)": 4.7, "r²SCAN-D4": 4.8}, {"member": "phosphate, as H₂PO₄⁻", "note": "[Cu(H₂O)₆]²⁺ + H₂PO₄⁻ ⇌ [Cu(H₂PO₄)(H₂O)₄]⁺ + 2 H₂O.", "ωB97M-V": 0.7, "PBE0-D3(BJ)": 1.4, "r²SCAN-D4": 0.6}, {"member": "picolinate, as C₆H₄NO₂⁻", "note": "[Cu(H₂O)₆]²⁺ + C₆H₄NO₂⁻ ⇌ [Cu(C₆H₄NO₂)(H₂O)₄]⁺ + 2 H₂O.", "ωB97M-V": 9.9, "PBE0-D3(BJ)": 10.9, "r²SCAN-D4": 10.5}, {"member": "pyrazole, as C₃H₃N₂⁻", "note": "[Cu(H₂O)₆]²⁺ + C₃H₃N₂⁻ ⇌ [Cu(C₃H₄N₂)(OH)(H₂O)₃]⁺ + 2 H₂O.", "ωB97M-V": 12.8, "PBE0-D3(BJ)": 13.4, "r²SCAN-D4": 13.0}, {"member": "silicate, as H₃SiO₄⁻", "note": "[Cu(H₂O)₆]²⁺ + H₃SiO₄⁻ ⇌ [Cu(H₃SiO₄)(H₂O)₅]⁺ + H₂O.", "ωB97M-V": 6.3, "PBE0-D3(BJ)": 5.8, "r²SCAN-D4": 5.7}, {"member": "succinimidate, as C₄H₄NO₂⁻", "note": "[Cu(H₂O)₆]²⁺ + C₄H₄NO₂⁻ ⇌ [Cu(C₄H₄NO₂)(H₂O)₄]⁺ + 2 H₂O. Its record lists a doubt.", "ωB97M-V": 7.1, "PBE0-D3(BJ)": 9.8, "r²SCAN-D4": 9.0}, {"member": "sulfamate, as H₂NSO₃⁻", "note": "[Cu(H₂O)₆]²⁺ + H₂NSO₃⁻ ⇌ [Cu(H₂NSO₃)(H₂O)₅]⁺ + H₂O.", "ωB97M-V": 1.6, "PBE0-D3(BJ)": 3.5, "r²SCAN-D4": 2.8}, {"member": "sulfide, as HS⁻", "note": "[Cu(H₂O)₆]²⁺ + HS⁻ ⇌ [Cu(HS)(H₂O)₄]⁺ + 2 H₂O.", "ωB97M-V": 7.2, "PBE0-D3(BJ)": 9.2, "r²SCAN-D4": 9.3}, {"member": "tetrazolate, as CHN₄⁻", "note": "[Cu(H₂O)₆]²⁺ + CHN₄⁻ ⇌ [Cu(CHN₄)(H₂O)₄]⁺ + 2 H₂O.", "ωB97M-V": 4.1, "PBE0-D3(BJ)": 6.6, "r²SCAN-D4": 5.8}, {"member": "thiocyanate, as NCS⁻", "note": "[Cu(H₂O)₆]²⁺ + NCS⁻ ⇌ [Cu(NCS)(H₂O)₅]⁺ + H₂O.", "ωB97M-V": 4.0, "PBE0-D3(BJ)": 4.5, "r²SCAN-D4": 3.9}, {"member": "trifluoroacetate, as C₂F₃O₂⁻", "note": "[Cu(H₂O)₆]²⁺ + C₂F₃O₂⁻ ⇌ [Cu(C₂F₃O₂)(H₂O)₅]⁺ + H₂O.", "ωB97M-V": 2.7, "PBE0-D3(BJ)": 3.0, "r²SCAN-D4": 3.2}, {"member": "β-alaninate, as C₃H₆NO₂⁻", "note": "[Cu(H₂O)₆]²⁺ + C₃H₆NO₂⁻ ⇌ [Cu(C₃H₆NO₂)(H₂O)₄]⁺ + 2 H₂O.", "ωB97M-V": 10.8, "PBE0-D3(BJ)": 11.5, "r²SCAN-D4": 11.5}], "agreement": {"margin": 0.5, "all methods": {"on_each_member's_sign": {"agree": 46, "disagree": 0}, "on_each_pair's_order": {"agree": 885, "disagree": 26, "too_close_to_tell": 124}}, "PBE0-D3(BJ) against ωB97M-V": {"on_each_member's_sign": {"agree": 46, "disagree": 0}, "on_each_pair's_order": {"agree": 903, "disagree": 15, "too_close_to_tell": 117}, "mean_difference": 1.16, "mean_absolute_difference_as_percent_of_the_mean_size": 16.7, "mean_absolute_difference_in_changes_between_members_as_percent_of_their_mean_size": 19.7}, "r²SCAN-D4 against ωB97M-V": {"on_each_member's_sign": {"agree": 46, "disagree": 0}, "on_each_pair's_order": {"agree": 903, "disagree": 14, "too_close_to_tell": 118}, "mean_difference": 0.898, "mean_absolute_difference_as_percent_of_the_mean_size": 13.2, "mean_absolute_difference_in_changes_between_members_as_percent_of_their_mean_size": 20.1}}}, {"quantity": "log₁₀ K of binding, with no outer waters", "methods_and_checks": ["Single points in def2-TZVPD and SMD water, with any CCSD(T) in a local approximation (DLPNO) and near its basis limit, on B3LYP-D4's structures and vibrations of the lowest forms that a learned potential proposed, at 25 °C. Each species' form was chosen by ωB97M-V, allowing for outer waters, and so needn't be its lowest without them, or in another method. Against 553 binding constants that were measured, or follow from measured constants, ωB97M-V's values with no outer waters were 9.3 powers of ten off on average (185% of their mean size), with a mean error of +9.3. The other methods' average misses were: PBE0-D3(BJ) 10.0, r²SCAN-D4 10.1, LC-ωPBE-D3(BJ) 10.4, CCSD(T) 9.1 (on 188). Between like-charged cases that differ only in the ion or the ligand, the 2741 changes were off by 121% of their measured mean size, and 93% of the 1754 of a power of ten or more had the right sign. Within one oxidation state, the 2708 changes were off by 120% of their measured mean size, and 93% of the 1736 of a power of ten or more had the right sign. The check of ωB97M-V, whose marks were 2 powers of ten, 50% and 85%, was missed."], "members": [{"member": "1,2,3-triazole, as C₂H₂N₃⁻", "note": "[Cu(H₂O)₆]²⁺ + C₂H₂N₃⁻ ⇌ [Cu(C₂H₂N₃)(H₂O)₄]⁺ + 2 H₂O.", "ωB97M-V": 13.5, "PBE0-D3(BJ)": 15.6, "r²SCAN-D4": 15.5, "LC-ωPBE-D3(BJ)": 16.7}, {"member": "1,2,4-triazole, as C₂H₂N₃⁻", "note": "[Cu(H₂O)₆]²⁺ + C₂H₂N₃⁻ ⇌ [Cu(C₂H₂N₃)(H₂O)₅]⁺ + H₂O.", "ωB97M-V": 12.8, "PBE0-D3(BJ)": 14.1, "r²SCAN-D4": 14.6, "LC-ωPBE-D3(BJ)": 14.8}, {"member": "3-amino-1,2,4-triazole, as C₂H₃N₄⁻", "note": "[Cu(H₂O)₆]²⁺ + C₂H₃N₄⁻ ⇌ [Cu(C₂H₄N₄)(OH)(H₂O)₃]⁺ + 2 H₂O.", "ωB97M-V": 15.4, "PBE0-D3(BJ)": 18.1, "r²SCAN-D4": 18.6, "LC-ωPBE-D3(BJ)": 19.6}, {"member": "5-aminotetrazolate, as CH₂N₅⁻", "note": "[Cu(H₂O)₆]²⁺ + CH₂N₅⁻ ⇌ [Cu(CH₂N₅)(H₂O)₅]⁺ + H₂O. Its record lists a doubt.", "ωB97M-V": 8.6, "PBE0-D3(BJ)": 9.9, "r²SCAN-D4": 9.9, "LC-ωPBE-D3(BJ)": 10.3}, {"member": "8-hydroxyquinolinate, as C₉H₆NO⁻", "note": "[Cu(H₂O)₆]²⁺ + C₉H₆NO⁻ ⇌ [Cu(C₉H₆NO)(H₂O)₄]⁺ + 2 H₂O.", "ωB97M-V": 22.6, "PBE0-D3(BJ)": 23.5, "r²SCAN-D4": 24.1, "LC-ωPBE-D3(BJ)": 25.4}, {"member": "L-alaninate, as C₃H₆NO₂⁻", "note": "[Cu(H₂O)₆]²⁺ + C₃H₆NO₂⁻ ⇌ [Cu(C₃H₆NO₂)(H₂O)₄]⁺ + 2 H₂O.", "ωB97M-V": 18.9, "PBE0-D3(BJ)": 20.2, "r²SCAN-D4": 20.8, "LC-ωPBE-D3(BJ)": 21.6}, {"member": "L-histidinate, as C₆H₈N₃O₂⁻", "note": "[Cu(H₂O)₆]²⁺ + C₆H₈N₃O₂⁻ ⇌ [Cu(C₆H₈N₃O₂)(H₂O)₄]⁺ + 2 H₂O.", "ωB97M-V": 21.3, "PBE0-D3(BJ)": 22.9, "r²SCAN-D4": 23.2, "LC-ωPBE-D3(BJ)": 25.1}, {"member": "L-lactate, as C₃H₅O₃⁻", "note": "[Cu(H₂O)₆]²⁺ + C₃H₅O₃⁻ ⇌ [Cu(C₃H₅O₃)(H₂O)₄]⁺ + 2 H₂O.", "ωB97M-V": 8.6, "PBE0-D3(BJ)": 8.8, "r²SCAN-D4": 9.4, "LC-ωPBE-D3(BJ)": 9.6}, {"member": "L-methioninate, as C₅H₁₀NO₂S⁻", "note": "[Cu(H₂O)₆]²⁺ + C₅H₁₀NO₂S⁻ ⇌ [Cu(C₅H₁₀NO₂S)(H₂O)₃]⁺ + 3 H₂O.", "ωB97M-V": 20.5, "PBE0-D3(BJ)": 22.7, "r²SCAN-D4": 22.5, "LC-ωPBE-D3(BJ)": 24.8}, {"member": "L-prolinate, as C₅H₈NO₂⁻", "note": "[Cu(H₂O)₆]²⁺ + C₅H₈NO₂⁻ ⇌ [Cu(C₅H₈NO₂)(H₂O)₄]⁺ + 2 H₂O.", "ωB97M-V": 18.7, "PBE0-D3(BJ)": 19.8, "r²SCAN-D4": 20.7, "LC-ωPBE-D3(BJ)": 21.5}, {"member": "L-serinate, as C₃H₆NO₃⁻", "note": "[Cu(H₂O)₆]²⁺ + C₃H₆NO₃⁻ ⇌ [Cu(C₃H₆NO₃)(H₂O)₄]⁺ + 2 H₂O.", "ωB97M-V": 18.0, "PBE0-D3(BJ)": 19.3, "r²SCAN-D4": 19.9, "LC-ωPBE-D3(BJ)": 20.4}, {"member": "acetate, as C₂H₃O₂⁻", "note": "[Cu(H₂O)₆]²⁺ + C₂H₃O₂⁻ ⇌ [Cu(C₂H₃O₂)(H₂O)₅]⁺ + H₂O.", "ωB97M-V": 10.2, "PBE0-D3(BJ)": 10.9, "r²SCAN-D4": 12.2, "LC-ωPBE-D3(BJ)": 10.6}, {"member": "acetohydroxamate, as C₂H₄NO₂⁻", "note": "[Cu(H₂O)₆]²⁺ + C₂H₄NO₂⁻ ⇌ [Cu(C₂H₄NO₂)(H₂O)₃]⁺ + 3 H₂O.", "ωB97M-V": 22.2, "PBE0-D3(BJ)": 22.7, "r²SCAN-D4": 23.4, "LC-ωPBE-D3(BJ)": 24.3}, {"member": "acetylacetonate, as C₅H₇O₂⁻", "note": "[Cu(H₂O)₆]²⁺ + C₅H₇O₂⁻ ⇌ [Cu(C₅H₇O₂)(H₂O)₄]⁺ + 2 H₂O.", "ωB97M-V": 20.0, "PBE0-D3(BJ)": 20.6, "r²SCAN-D4": 22.3, "LC-ωPBE-D3(BJ)": 21.6}, {"member": "benzimidazole, as C₇H₅N₂⁻", "note": "[Cu(H₂O)₆]²⁺ + C₇H₅N₂⁻ ⇌ [Cu(C₇H₆N₂)(OH)(H₂O)₄]⁺ + H₂O.", "ωB97M-V": 15.0, "PBE0-D3(BJ)": 15.5, "r²SCAN-D4": 16.4, "LC-ωPBE-D3(BJ)": 17.9}, {"member": "benzoate, as C₇H₅O₂⁻", "note": "[Cu(H₂O)₆]²⁺ + C₇H₅O₂⁻ ⇌ [Cu(C₇H₅O₂)(H₂O)₅]⁺ + H₂O.", "ωB97M-V": 9.1, "PBE0-D3(BJ)": 10.0, "r²SCAN-D4": 11.1, "LC-ωPBE-D3(BJ)": 9.6}, {"member": "benzotriazole, as C₆H₄N₃⁻", "note": "[Cu(H₂O)₆]²⁺ + C₆H₄N₃⁻ ⇌ [Cu(C₆H₄N₃)(H₂O)₄]⁺ + 2 H₂O.", "ωB97M-V": 11.1, "PBE0-D3(BJ)": 13.3, "r²SCAN-D4": 13.4, "LC-ωPBE-D3(BJ)": 14.4}, {"member": "bicinate, as C₆H₁₂NO₄⁻", "note": "[Cu(H₂O)₆]²⁺ + C₆H₁₂NO₄⁻ ⇌ [Cu(C₆H₁₂NO₄)(H₂O)₂]⁺ + 4 H₂O.", "ωB97M-V": 22.6, "PBE0-D3(BJ)": 22.8, "r²SCAN-D4": 23.4, "LC-ωPBE-D3(BJ)": 25.9}, {"member": "bromide, as Br⁻", "note": "[Cu(H₂O)₆]²⁺ + Br⁻ ⇌ [CuBr(H₂O)₄]⁺ + 2 H₂O.", "ωB97M-V": 9.1, "PBE0-D3(BJ)": 10.5, "r²SCAN-D4": 10.8, "LC-ωPBE-D3(BJ)": 11.3}, {"member": "cyanide, as CN⁻", "note": "[Cu(H₂O)₆]²⁺ + CN⁻ ⇌ [Cu(CN)(H₂O)₄]⁺ + 2 H₂O.", "ωB97M-V": 14.5, "PBE0-D3(BJ)": 16.7, "r²SCAN-D4": 16.8, "LC-ωPBE-D3(BJ)": 18.0}, {"member": "fluoride, as F⁻", "note": "[Cu(H₂O)₆]²⁺ + F⁻ ⇌ [CuF(H₂O)₅]⁺ + H₂O.", "ωB97M-V": 16.1, "PBE0-D3(BJ)": 16.0, "r²SCAN-D4": 17.6, "LC-ωPBE-D3(BJ)": 15.3}, {"member": "formate, as CHO₂⁻", "note": "[Cu(H₂O)₆]²⁺ + CHO₂⁻ ⇌ [Cu(CHO₂)(H₂O)₅]⁺ + H₂O.", "ωB97M-V": 8.6, "PBE0-D3(BJ)": 9.1, "r²SCAN-D4": 10.4, "LC-ωPBE-D3(BJ)": 8.9}, {"member": "glycinate, as C₂H₄NO₂⁻", "note": "[Cu(H₂O)₆]²⁺ + C₂H₄NO₂⁻ ⇌ [Cu(C₂H₄NO₂)(H₂O)₄]⁺ + 2 H₂O.", "ωB97M-V": 18.2, "PBE0-D3(BJ)": 19.3, "r²SCAN-D4": 19.9, "LC-ωPBE-D3(BJ)": 20.7}, {"member": "glycolate, as C₂H₃O₃⁻", "note": "[Cu(H₂O)₆]²⁺ + C₂H₃O₃⁻ ⇌ [Cu(C₂H₃O₃)(H₂O)₄]⁺ + 2 H₂O.", "ωB97M-V": 8.7, "PBE0-D3(BJ)": 8.6, "r²SCAN-D4": 9.4, "LC-ωPBE-D3(BJ)": 9.5}, {"member": "hexafluoroacetylacetonate, as C₅HF₆O₂⁻", "note": "[Cu(H₂O)₆]²⁺ + C₅HF₆O₂⁻ ⇌ [Cu(C₅HF₆O₂)(H₂O)₄]⁺ + 2 H₂O.", "ωB97M-V": 8.7, "PBE0-D3(BJ)": 9.1, "r²SCAN-D4": 10.2, "LC-ωPBE-D3(BJ)": 9.7}, {"member": "hypophosphite, as H₂PO₂⁻", "note": "[Cu(H₂O)₆]²⁺ + H₂PO₂⁻ ⇌ [Cu(H₂PO₂)(H₂O)₅]⁺ + H₂O.", "ωB97M-V": 8.3, "PBE0-D3(BJ)": 8.8, "r²SCAN-D4": 9.1, "LC-ωPBE-D3(BJ)": 8.9}, {"member": "imidazole, as C₃H₃N₂⁻", "note": "[Cu(H₂O)₆]²⁺ + C₃H₃N₂⁻ ⇌ [Cu(C₃H₄N₂)(OH)(H₂O)₃]⁺ + 2 H₂O.", "ωB97M-V": 18.1, "PBE0-D3(BJ)": 19.6, "r²SCAN-D4": 20.5, "LC-ωPBE-D3(BJ)": 22.2}, {"member": "iodide, as I⁻", "note": "[Cu(H₂O)₆]²⁺ + I⁻ ⇌ [CuI(H₂O)₄]⁺ + 2 H₂O.", "ωB97M-V": 6.4, "PBE0-D3(BJ)": 8.1, "r²SCAN-D4": 8.5, "LC-ωPBE-D3(BJ)": 8.9}, {"member": "maltolate, as C₆H₅O₃⁻", "note": "[Cu(H₂O)₆]²⁺ + C₆H₅O₃⁻ ⇌ [Cu(C₆H₅O₃)(H₂O)₄]⁺ + 2 H₂O.", "ωB97M-V": 19.8, "PBE0-D3(BJ)": 19.9, "r²SCAN-D4": 20.6, "LC-ωPBE-D3(BJ)": 21.2}, {"member": "methanesulfonate, as CH₃O₃S⁻", "note": "[Cu(H₂O)₆]²⁺ + CH₃O₃S⁻ ⇌ [Cu(CH₃O₃S)(H₂O)₅]⁺ + H₂O.", "ωB97M-V": 2.7, "PBE0-D3(BJ)": 3.1, "r²SCAN-D4": 3.5, "LC-ωPBE-D3(BJ)": 2.7}, {"member": "methanethiolate, as CH₃S⁻", "note": "[Cu(H₂O)₆]²⁺ + CH₃S⁻ ⇌ [Cu(CH₃S)(H₂O)₄]⁺ + 2 H₂O. Its record lists a doubt.", "ωB97M-V": 20.6, "PBE0-D3(BJ)": 23.0, "r²SCAN-D4": 24.5, "LC-ωPBE-D3(BJ)": 24.9}, {"member": "nitrate, as NO₃⁻", "note": "[Cu(H₂O)₆]²⁺ + NO₃⁻ ⇌ [Cu(NO₃)(H₂O)₅]⁺ + H₂O.", "ωB97M-V": 2.1, "PBE0-D3(BJ)": 2.2, "r²SCAN-D4": 3.8, "LC-ωPBE-D3(BJ)": 1.8}, {"member": "nitrite, as NO₂⁻", "note": "[Cu(H₂O)₆]²⁺ + NO₂⁻ ⇌ [Cu(NO₂)(H₂O)₅]⁺ + H₂O.", "ωB97M-V": 5.6, "PBE0-D3(BJ)": 7.6, "r²SCAN-D4": 11.1, "LC-ωPBE-D3(BJ)": 6.9}, {"member": "peroxide, as HO₂⁻", "note": "[Cu(H₂O)₆]²⁺ + HO₂⁻ ⇌ [Cu(HO₂)(H₂O)₄]⁺ + 2 H₂O.", "ωB97M-V": 16.0, "PBE0-D3(BJ)": 17.6, "r²SCAN-D4": 20.6, "LC-ωPBE-D3(BJ)": 18.0}, {"member": "phenolate, as C₆H₅O⁻", "note": "[Cu(H₂O)₆]²⁺ + C₆H₅O⁻ ⇌ [Cu(C₆H₅O)(H₂O)₅]⁺ + H₂O.", "ωB97M-V": 11.9, "PBE0-D3(BJ)": 12.2, "r²SCAN-D4": 14.4, "LC-ωPBE-D3(BJ)": 12.5}, {"member": "phosphate, as H₂PO₄⁻", "note": "[Cu(H₂O)₆]²⁺ + H₂PO₄⁻ ⇌ [Cu(H₂PO₄)(H₂O)₅]⁺ + H₂O.", "ωB97M-V": 6.4, "PBE0-D3(BJ)": 7.0, "r²SCAN-D4": 7.4, "LC-ωPBE-D3(BJ)": 6.7}, {"member": "picolinate, as C₆H₄NO₂⁻", "note": "[Cu(H₂O)₆]²⁺ + C₆H₄NO₂⁻ ⇌ [Cu(C₆H₄NO₂)(H₂O)₄]⁺ + 2 H₂O.", "ωB97M-V": 16.8, "PBE0-D3(BJ)": 18.0, "r²SCAN-D4": 18.9, "LC-ωPBE-D3(BJ)": 19.3}, {"member": "pyrazole, as C₃H₃N₂⁻", "note": "[Cu(H₂O)₆]²⁺ + C₃H₃N₂⁻ ⇌ [Cu(C₃H₄N₂)(OH)(H₂O)₃]⁺ + 2 H₂O.", "ωB97M-V": 18.5, "PBE0-D3(BJ)": 20.1, "r²SCAN-D4": 20.8, "LC-ωPBE-D3(BJ)": 22.3}, {"member": "silicate, as H₃SiO₄⁻", "note": "[Cu(H₂O)₆]²⁺ + H₃SiO₄⁻ ⇌ [Cu(H₃SiO₄)(H₂O)₅]⁺ + H₂O.", "ωB97M-V": 12.2, "PBE0-D3(BJ)": 13.0, "r²SCAN-D4": 13.7, "LC-ωPBE-D3(BJ)": 12.8}, {"member": "succinimidate, as C₄H₄NO₂⁻", "note": "[Cu(H₂O)₆]²⁺ + C₄H₄NO₂⁻ ⇌ [Cu(C₄H₄NO₂)(H₂O)₄]⁺ + 2 H₂O. Its record lists a doubt.", "ωB97M-V": 13.4, "PBE0-D3(BJ)": 15.6, "r²SCAN-D4": 15.7, "LC-ωPBE-D3(BJ)": 16.2}, {"member": "sulfamate, as H₂NSO₃⁻", "note": "[Cu(H₂O)₆]²⁺ + H₂NSO₃⁻ ⇌ [Cu(H₂NSO₃)(H₂O)₅]⁺ + H₂O.", "ωB97M-V": 3.5, "PBE0-D3(BJ)": 5.1, "r²SCAN-D4": 5.5, "LC-ωPBE-D3(BJ)": 4.7}, {"member": "sulfide, as HS⁻", "note": "[Cu(H₂O)₆]²⁺ + HS⁻ ⇌ [Cu(HS)(H₂O)₄]⁺ + 2 H₂O.", "ωB97M-V": 16.1, "PBE0-D3(BJ)": 18.0, "r²SCAN-D4": 19.1, "LC-ωPBE-D3(BJ)": 19.7}, {"member": "tetrazolate, as CHN₄⁻", "note": "[Cu(H₂O)₆]²⁺ + CHN₄⁻ ⇌ [Cu(CHN₄)(H₂O)₄]⁺ + 2 H₂O.", "ωB97M-V": 9.0, "PBE0-D3(BJ)": 10.7, "r²SCAN-D4": 10.6, "LC-ωPBE-D3(BJ)": 11.7}, {"member": "thiocyanate, as NCS⁻", "note": "[Cu(H₂O)₆]²⁺ + NCS⁻ ⇌ [Cu(NCS)(H₂O)₅]⁺ + H₂O.", "ωB97M-V": 7.8, "PBE0-D3(BJ)": 9.0, "r²SCAN-D4": 9.1, "LC-ωPBE-D3(BJ)": 9.2}, {"member": "trifluoroacetate, as C₂F₃O₂⁻", "note": "[Cu(H₂O)₆]²⁺ + C₂F₃O₂⁻ ⇌ [Cu(C₂F₃O₂)(H₂O)₅]⁺ + H₂O.", "ωB97M-V": 4.7, "PBE0-D3(BJ)": 5.1, "r²SCAN-D4": 5.8, "LC-ωPBE-D3(BJ)": 4.8}, {"member": "β-alaninate, as C₃H₆NO₂⁻", "note": "[Cu(H₂O)₆]²⁺ + C₃H₆NO₂⁻ ⇌ [Cu(C₃H₆NO₂)(H₂O)₄]⁺ + 2 H₂O.", "ωB97M-V": 18.7, "PBE0-D3(BJ)": 20.0, "r²SCAN-D4": 20.7, "LC-ωPBE-D3(BJ)": 21.3}], "agreement": {"margin": 0.5, "all methods": {"on_each_member's_sign": {"agree": 46, "disagree": 0}, "on_each_pair's_order": {"agree": 895, "disagree": 38, "too_close_to_tell": 102}}, "PBE0-D3(BJ) against ωB97M-V": {"on_each_member's_sign": {"agree": 46, "disagree": 0}, "on_each_pair's_order": {"agree": 930, "disagree": 4, "too_close_to_tell": 101}, "mean_difference": 1.13, "mean_absolute_difference_as_percent_of_the_mean_size": 8.6, "mean_absolute_difference_in_changes_between_members_as_percent_of_their_mean_size": 12.6}, "r²SCAN-D4 against ωB97M-V": {"on_each_member's_sign": {"agree": 46, "disagree": 0}, "on_each_pair's_order": {"agree": 928, "disagree": 16, "too_close_to_tell": 91}, "mean_difference": 1.93, "mean_absolute_difference_as_percent_of_the_mean_size": 14.5, "mean_absolute_difference_in_changes_between_members_as_percent_of_their_mean_size": 14.0}, "LC-ωPBE-D3(BJ) against ωB97M-V": {"on_each_member's_sign": {"agree": 46, "disagree": 0}, "on_each_pair's_order": {"agree": 924, "disagree": 19, "too_close_to_tell": 92}, "mean_difference": 2.01, "mean_absolute_difference_as_percent_of_the_mean_size": 15.5, "mean_absolute_difference_in_changes_between_members_as_percent_of_their_mean_size": 23.4}}}, {"quantity": "the product's shortest bond from the centre to that ligand, in Å", "methods_and_checks": ["B3LYP-D4 in C-PCM water, with no outer waters. Each species' form was chosen by ωB97M-V, allowing for outer waters, and so needn't be its lowest without them, or in another method."], "members": [{"member": "1,2,3-triazole, as C₂H₂N₃⁻", "note": "In [Cu(C₂H₂N₃)(H₂O)₄]⁺.", "B3LYP-D4": 1.937}, {"member": "1,2,4-triazole, as C₂H₂N₃⁻", "note": "In [Cu(C₂H₂N₃)(H₂O)₅]⁺.", "B3LYP-D4": 1.948}, {"member": "3-amino-1,2,4-triazole, as C₂H₃N₄⁻", "note": "In [Cu(C₂H₄N₄)(OH)(H₂O)₃]⁺.", "B3LYP-D4": 1.994}, {"member": "5-aminotetrazolate, as CH₂N₅⁻", "note": "In [Cu(CH₂N₅)(H₂O)₅]⁺.", "B3LYP-D4": 1.963}, {"member": "8-hydroxyquinolinate, as C₉H₆NO⁻", "note": "In [Cu(C₉H₆NO)(H₂O)₄]⁺.", "B3LYP-D4": 1.955}, {"member": "L-alaninate, as C₃H₆NO₂⁻", "note": "In [Cu(C₃H₆NO₂)(H₂O)₄]⁺.", "B3LYP-D4": 1.966}, {"member": "L-histidinate, as C₆H₈N₃O₂⁻", "note": "In [Cu(C₆H₈N₃O₂)(H₂O)₄]⁺.", "B3LYP-D4": 1.978}, {"member": "L-lactate, as C₃H₅O₃⁻", "note": "In [Cu(C₃H₅O₃)(H₂O)₄]⁺.", "B3LYP-D4": 1.936}, {"member": "L-methioninate, as C₅H₁₀NO₂S⁻", "note": "In [Cu(C₅H₁₀NO₂S)(H₂O)₃]⁺.", "B3LYP-D4": 1.99}, {"member": "L-prolinate, as C₅H₈NO₂⁻", "note": "In [Cu(C₅H₈NO₂)(H₂O)₄]⁺.", "B3LYP-D4": 1.955}, {"member": "L-serinate, as C₃H₆NO₃⁻", "note": "In [Cu(C₃H₆NO₃)(H₂O)₄]⁺.", "B3LYP-D4": 1.964}, {"member": "acetate, as C₂H₃O₂⁻", "note": "In [Cu(C₂H₃O₂)(H₂O)₅]⁺.", "B3LYP-D4": 1.958}, {"member": "acetohydroxamate, as C₂H₄NO₂⁻", "note": "In [Cu(C₂H₄NO₂)(H₂O)₃]⁺.", "B3LYP-D4": 1.936}, {"member": "acetylacetonate, as C₅H₇O₂⁻", "note": "In [Cu(C₅H₇O₂)(H₂O)₄]⁺.", "B3LYP-D4": 1.937}, {"member": "benzimidazole, as C₇H₅N₂⁻", "note": "In [Cu(C₇H₆N₂)(OH)(H₂O)₄]⁺.", "B3LYP-D4": 1.984}, {"member": "benzoate, as C₇H₅O₂⁻", "note": "In [Cu(C₇H₅O₂)(H₂O)₅]⁺.", "B3LYP-D4": 1.954}, {"member": "benzotriazole, as C₆H₄N₃⁻", "note": "In [Cu(C₆H₄N₃)(H₂O)₄]⁺.", "B3LYP-D4": 1.948}, {"member": "bicinate, as C₆H₁₂NO₄⁻", "note": "In [Cu(C₆H₁₂NO₄)(H₂O)₂]⁺.", "B3LYP-D4": 1.949}, {"member": "bromide, as Br⁻", "note": "In [CuBr(H₂O)₄]⁺.", "B3LYP-D4": 2.416}, {"member": "cyanide, as CN⁻", "note": "In [Cu(CN)(H₂O)₄]⁺.", "B3LYP-D4": 1.961}, {"member": "fluoride, as F⁻", "note": "In [CuF(H₂O)₅]⁺.", "B3LYP-D4": 1.868}, {"member": "formate, as CHO₂⁻", "note": "In [Cu(CHO₂)(H₂O)₅]⁺.", "B3LYP-D4": 1.97}, {"member": "glycinate, as C₂H₄NO₂⁻", "note": "In [Cu(C₂H₄NO₂)(H₂O)₄]⁺.", "B3LYP-D4": 1.968}, {"member": "glycolate, as C₂H₃O₃⁻", "note": "In [Cu(C₂H₃O₃)(H₂O)₄]⁺.", "B3LYP-D4": 1.933}, {"member": "hexafluoroacetylacetonate, as C₅HF₆O₂⁻", "note": "In [Cu(C₅HF₆O₂)(H₂O)₄]⁺.", "B3LYP-D4": 1.97}, {"member": "hypophosphite, as H₂PO₂⁻", "note": "In [Cu(H₂PO₂)(H₂O)₅]⁺.", "B3LYP-D4": 1.957}, {"member": "imidazole, as C₃H₃N₂⁻", "note": "In [Cu(C₃H₄N₂)(OH)(H₂O)₃]⁺.", "B3LYP-D4": 1.986}, {"member": "iodide, as I⁻", "note": "In [CuI(H₂O)₄]⁺.", "B3LYP-D4": 2.626}, {"member": "maltolate, as C₆H₅O₃⁻", "note": "In [Cu(C₆H₅O₃)(H₂O)₄]⁺.", "B3LYP-D4": 1.942}, {"member": "methanesulfonate, as CH₃O₃S⁻", "note": "In [Cu(CH₃O₃S)(H₂O)₅]⁺.", "B3LYP-D4": 2.016}, {"member": "methanethiolate, as CH₃S⁻", "note": "In [Cu(CH₃S)(H₂O)₄]⁺.", "B3LYP-D4": 2.282}, {"member": "nitrate, as NO₃⁻", "note": "In [Cu(NO₃)(H₂O)₅]⁺.", "B3LYP-D4": 2.038}, {"member": "nitrite, as NO₂⁻", "note": "In [Cu(NO₂)(H₂O)₅]⁺.", "B3LYP-D4": 2.03}, {"member": "peroxide, as HO₂⁻", "note": "In [Cu(HO₂)(H₂O)₄]⁺.", "B3LYP-D4": 1.911}, {"member": "phenolate, as C₆H₅O⁻", "note": "In [Cu(C₆H₅O)(H₂O)₅]⁺.", "B3LYP-D4": 1.905}, {"member": "phosphate, as H₂PO₄⁻", "note": "In [Cu(H₂PO₄)(H₂O)₅]⁺.", "B3LYP-D4": 1.967}, {"member": "picolinate, as C₆H₄NO₂⁻", "note": "In [Cu(C₆H₄NO₂)(H₂O)₄]⁺.", "B3LYP-D4": 1.974}, {"member": "pyrazole, as C₃H₃N₂⁻", "note": "In [Cu(C₃H₄N₂)(OH)(H₂O)₃]⁺.", "B3LYP-D4": 2.0}, {"member": "silicate, as H₃SiO₄⁻", "note": "In [Cu(H₃SiO₄)(H₂O)₅]⁺.", "B3LYP-D4": 1.913}, {"member": "succinimidate, as C₄H₄NO₂⁻", "note": "In [Cu(C₄H₄NO₂)(H₂O)₄]⁺.", "B3LYP-D4": 2.018}, {"member": "sulfamate, as H₂NSO₃⁻", "note": "In [Cu(H₂NSO₃)(H₂O)₅]⁺.", "B3LYP-D4": 2.058}, {"member": "sulfide, as HS⁻", "note": "In [Cu(HS)(H₂O)₄]⁺.", "B3LYP-D4": 2.293}, {"member": "tetrazolate, as CHN₄⁻", "note": "In [Cu(CHN₄)(H₂O)₄]⁺.", "B3LYP-D4": 1.954}, {"member": "thiocyanate, as NCS⁻", "note": "In [Cu(NCS)(H₂O)₅]⁺.", "B3LYP-D4": 1.919}, {"member": "trifluoroacetate, as C₂F₃O₂⁻", "note": "In [Cu(C₂F₃O₂)(H₂O)₅]⁺.", "B3LYP-D4": 1.986}, {"member": "β-alaninate, as C₃H₆NO₂⁻", "note": "In [Cu(C₃H₆NO₂)(H₂O)₄]⁺.", "B3LYP-D4": 1.966}]}]}